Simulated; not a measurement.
{"formula": "LaAl2", "space_group": "Fd-3m", "property": "relaxed structure and ground state", "method": {"name": "BLYP", "program": "dft", "in_general": "The crystal is relaxed with density functional theory in a plane-wave PAW code, using BLYP, a GGA functional, with spin. DFT starts from a learned potential's guess (PET-MAD or PET-OMat) where that lies near the starting structure, and from the starting structure too where the guess goes far. A few collinear magnetic orders are tried wherever a moment survives, and the relaxation keeps the starting symmetry unless such an order lowers it. All this is at 0 K, for perfectly ordered crystals, without zero-point energy, spin–orbit coupling, a Hubbard U or long-range dispersion forces."}, "structure": {"origin_choice": 2, "cell": {"a": 8.289}, "sites": [["La", "8a", 0.125, 0.125, 0.125], ["Al", "16d", 0.5, 0.5, 0.5]], "relaxed_in": "BLYP", "starting_structure": "a calculated one from the Materials Project", "before_relaxation": {"space_group": "Fd-3m", "origin_choice": 2, "cell": {"a": 8.129}, "sites": [["La", "8a", 0.125, 0.125, 0.125], ["Al", "16d", 0.5, 0.5, 0.5]]}}, "values": {"volume_Å3_per_atom": 23.73, "density_g_per_cm3": 4.5, "formation_energy_eV_per_atom": -0.5, "band_gap_eV": 0.0, "magnetic_order": "none"}, "notes_on_the_results": {"notes": ["Relaxed LaAl₂: space group Fd-3m, 6 atoms in the primitive cell, 23.73 Å³ per atom, 4.50 g/cm³", "Neighbours: La has 12 Al at 3.44 Å and 4 La at 3.59 Å. Al has 6 Al at 2.93 Å and 6 La at 3.44 Å [icosahedron].", "Formation energy: −0.500 eV per atom, from double hcp La (space group P6_3/mmc) and fcc Al (space group Fm-3m).", "Magnetism: no moments. No lower state came from starting with parallel or opposed spins.", "Band gap (BLYP): none, so it is a metal. The density of states at the Fermi level, averaged over about 0.1 eV, is 0.76 per eV per atom."]}, "run_times": {"this_calculation": ["BLYP single point, 14 runs: from 4 s (6 atoms, 4×4×4 k-mesh, spin-polarised) to 19 s (12 atoms, 108 k-points, spin-polarised, light settings) on 4 vCPUs, summing to 2.1 min.", "BLYP relaxation (6 atoms, 7×7×7 k-mesh, 4 steps): 5 s on 4 vCPUs (Intel Xeon).", "BLYP single point with band energies (6 atoms, 7×7×7 k-mesh, bands at 68 k-points): 5 s on 4 vCPUs (Intel Xeon).", "Together these used 9.0 vCPU-minutes."]}}